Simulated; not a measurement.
{"formula": "CdFeNpO6", "space_group": "P4_2nm", "property": "refractive index and optical absorption", "method": {"name": "r²SCAN+U by independent particles, moved to HSE06's gap, without excitons, local fields, phonons or spin–orbit coupling", "program": "dft", "known_error": "We have no test on magnets, and in our tests on 54 other crystals with direct gaps over 1.2 eV, it missed the refractive index measured below the gap by 3% on average."}, "notes": ["Spin–orbit coupling, which is left out, narrows the band gap by an estimated 0.23 eV, and may move the onsets by as much.", "The onsets share the error of HSE06's gap. In our tests on 44 magnetic insulators of 3d metals, HSE06 missed the measured gap, mostly an edge of absorption, by 0.7 eV on average, and was usually too wide.", "The remaining notes are on the crystal's structure and ground state.", "In our tests on oxides, the gap in r²SCAN with a U missed measured ones by 0.5 eV on average, and was about as often too wide as too narrow.", "With spin–orbit coupling a gap in r²SCAN+U is usually too narrow, so it needn't be nearer the real one than the gap without.", "r²SCAN+U can choose the wrong magnetic order, or give one to a crystal that really has none."], "caution": "Some of these results are doubtful; see the notes after them.", "structure": {"cell": {"a": 4.876, "c": 9.646}, "sites": [["Cd", "2a", 0, 0, 0], ["Fe", "2a", 0, 0, 0.3321], ["Np", "2a", 0, 0, 0.6668], ["O", "4c", 0.1789, 0.1789, 0.4996], ["O", "4c", 0.2087, 0.2087, 0.8143], ["O", "4c", 0.2087, 0.2087, 0.182]], "relaxed_in": "r²SCAN+U (U = 2.5 eV on Fe)", "starting_structure": "a calculated one from the Alexandria database"}, "values": {"refractive_index_at_long_wavelengths": 2.4, "electronic_permittivity": 5.78, "refractive_index_at_589_nm": 2.6, "refractive_index_at_589_nm_by_polarisation": {"across c": 2.58, "along c": 2.63}, "birefringence_at_long_wavelengths": 0.064, "birefringence_at_589_nm": 0.05, "abbe_number": null, "onset_of_direct_absorption_at_1_per_μm_eV": 2.46, "onset_above_band_gap_eV": 0.05, "onset_of_direct_absorption_at_10_per_μm_eV": 3.15, "direct_absorption_at_589_nm_per_μm": 0, "efficiency_of_an_ideal_solar_cell_0.5_μm_thick_by_direct_absorption_percent": 12.2}, "ground_state": {"method": "r²SCAN+U", "program": "dft", "energy_above_hull_meV_per_atom": 91, "magnetic_order": "antiferromagnetic"}, "notes_on_the_results": {"notes": ["Every transition is moved up by 1.52 eV, which makes the least direct gap 2.42 eV, as in HSE06. That is also its band gap, to within 0.02 eV.", "The transition across r²SCAN+U's least direct gap is forbidden or nearly so: its Kane energy 2|p|²/m is under 0.01 eV. No transition at that point up to 3.0 eV higher has a mean Kane energy of 1 eV.", "Some polarisation reaches 1 per μm at 2.45 eV, and at 2.61 eV all of them do, a spread of 0.16 eV. By axis, it is first reached at 2.45 eV across c and 2.61 eV along c. In between, the strongest absorption falls back to 1.5 per μm, at 2.57 eV.", "Up to 9 eV, the mean ε₂, smoothed by 0.1 eV, has peaks of 5.5 at 4.0 eV, 5.6 at 5.1 eV and 5.8 at 6.4 eV.", "The mean index rises by 0.1975 from 656 to 486 nm, for an Abbe number of 8.1, which doesn't count, since the crystal absorbs at or near those wavelengths.", "Sunlight (AM1.5G) offers 7.3 mA/cm² above the band gap of 2.41 eV, of which a film 500 nm thick on a mirror, with no reflection at its front, absorbs 6.3. With only the radiative loss of a perfect absorber with that gap, a film's efficiency would be 12.2%. That is as uncertain as the absorption near the edge.", "The shift exceeds the gap that it corrects, so the strength of the absorption near the edge is uncertain. Where that absorption is strong, the index is uncertain too, even at long wavelengths. In a magnet one shift for all transitions is crude, and those within an ion's own shell, which colour many such crystals, are missing. If p, d or f levels of Np form a band edge, spin–orbit coupling mixes them, which can brighten a weak or forbidden transition, though not one that parity forbids, and can shrink the spread between polarisations. r²SCAN+U misplaces the f levels of Np, so the transitions from or to them are unreliable.", "The remaining notes are on the crystal's structure and ground state.", "The ground state's band edges weren't searched for again with spin–orbit coupling, so its gap with that may be too wide."]}, "run_times": {"this_property": ["HSE06 single point with band energies (36 atoms, 3×3×3 k-mesh, bands at 7 k-points, spin-polarised): 6.7 min on 32 vCPUs (AMD EPYC).", "r²SCAN+U single point with independent-particle optics, 2 runs (36 atoms, 100 k-points, spin-polarised): 62 s (1 k-point for the optics, 114 empty bands) and 20 min (170 empty bands, k·p interpolation between the k-points) on 16 vCPUs (AMD EPYC).", "Together these used 9.1 vCPU-hours."]}}